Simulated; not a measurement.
{"formula": "Cs3K2AgBi2", "space_group": "R-3m", "property": "refractive index and optical absorption", "method": {"name": "r²SCAN+rVV10 by independent particles, moved to HSE06's gap, without excitons, local fields, phonons or spin–orbit coupling", "program": "dft", "known_error": "In our tests on 54 crystals with direct gaps over 1.2 eV, it missed the refractive index measured below the gap by 3% on average, while Abbe numbers were about a quarter too high, and absorption near the edge was often only half the measured."}, "notes": ["If p, d or f levels of Bi form a band edge, spin–orbit coupling mixes them, which can shrink the spread between polarisations.", "The onsets share the error of HSE06's gap. In our tests on 56 compounds of Tl, Pb or Bi, HSE06 without spin–orbit coupling missed the measured gap by 0.5 eV on average, and was usually too wide.", "The remaining notes are on the crystal's structure and ground state.", "With spin–orbit coupling a gap in r²SCAN+rVV10 is usually too narrow, so it needn't be nearer the real one than the gap without."], "caution": "Some of these results are doubtful; see the notes after them.", "structure": {"cell": {"a": 6.274, "c": 29.746}, "sites": [["Cs", "3a", 0, 0, 0], ["Cs", "6c", 0, 0, 0.1378], ["K", "6c", 0, 0, 0.2846], ["Ag", "3b", 0, 0, 0.5], ["Bi", "6c", 0, 0, 0.4074]], "relaxed_in": "r²SCAN+rVV10", "starting_structure": "a guess, made by putting other elements into another crystal's structure, and relaxing or resizing it with learned potentials"}, "values": {"refractive_index_at_long_wavelengths": 2.74, "electronic_permittivity": 7.53, "refractive_index_at_589_nm": 3.88, "refractive_index_at_589_nm_by_polarisation": {"across c": 3.49, "along c": 4.56}, "birefringence_at_long_wavelengths": 0.399, "birefringence_at_589_nm": 1.071, "abbe_number": null, "onset_of_direct_absorption_at_1_per_μm_eV": 1.51, "onset_above_band_gap_eV": 0.4, "onset_of_direct_absorption_at_10_per_μm_eV": 2.0, "direct_absorption_at_589_nm_per_μm": 13, "efficiency_of_an_ideal_solar_cell_0.5_μm_thick_by_direct_absorption_percent": 20.9}, "ground_state": {"method": "r²SCAN+rVV10", "program": "dft", "energy_above_hull_meV_per_atom": 0, "magnetic_order": "none"}, "notes_on_the_results": {"notes": ["Every transition is moved up by 0.10 eV, which makes the least direct gap 1.48 eV, as in HSE06. The band gap in HSE06 is 1.11 eV, and without phonons nothing is absorbed between the two.", "The transition across r²SCAN+rVV10's least direct gap, at Γ, is allowed: its Kane energy 2|p|²/m is 4.01 eV, as a mean over polarisations (6.0 across c and 0.00 along c). That is summed over the 4 transitions within about 0.03 eV of the lowest. Another strong transition lies only 0.13 eV higher, and isn't counted.", "Some polarisation reaches 1 per μm at 1.49 eV, and at 1.60 eV all of them do, a spread of 0.11 eV. By axis, it is first reached at 1.49 eV across c and 1.60 eV along c.", "Up to 8 eV, the mean ε₂, smoothed by 0.1 eV, has peaks of 12 at 2.5 eV, 13 at 3.1 eV and 6.7 at 4.1 eV.", "Light of 589 nm lies above the direct gap, so the index there is the real part of a complex one, which we haven't tested and which can change fast with the wavelength. The mean index doesn't rise from 656 nm to 486, where it is 3.66 and 3.37, so it has no Abbe number.", "Sunlight (AM1.5G) offers 44.0 mA/cm² above the band gap of 1.11 eV, of which a film 500 nm thick on a mirror, with no reflection at its front, absorbs 28.1 by direct transitions. With only the radiative loss of a perfect absorber with that gap, a film's efficiency would be 20.9%. With so indirect a gap a real film also absorbs with a phonon's help, as silicon does, and could be far more efficient.", "Spin–orbit coupling, which is left out, narrows the least direct gap by 0.43 eV, and may move the onsets by as much. A solar cell's efficiency could be far from this one.", "The remaining notes are on the crystal's structure and ground state.", "At its size, the gap in r²SCAN+rVV10 is typically 20 to 40% too narrow, by our tests, and can be under half the real one."]}, "run_times": {"this_property": ["HSE06 single point with band energies (8 atoms, 49 k-points, bands at 3 k-points): 23 s on 16 vCPUs (Intel Xeon).", "r²SCAN+rVV10 single point with independent-particle optics (8 atoms, 49 k-points, 104 bands, k·p interpolation between the k-points): 49 s on 4 vCPUs (Intel Xeon).", "r²SCAN+rVV10 single point with independent-particle optics (8 atoms, 49 k-points, 1 k-point for the optics, 15 empty bands): 33 s on 4 vCPUs (Intel Xeon).", "Together these used 12 vCPU-minutes."]}}